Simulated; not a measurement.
{"step": "SiHI3* → SiI3* + H*", "face": "HfSi(210)", "about": "Part of a network of reactions for the thermal atomic layer deposition of HfSi on itself. The slab was cut from the crystal at rev-vdW-DF2's lattice (a = 6.878, b = 3.778, c = 5.234 Å), and is 6.0 Å thick, with its lowest 42% of atoms held and Si outermost. In rev-vdW-DF2 it had the lowest surface energy of 39 endings of 9 low-index faces that aren't polar, each in its smallest cell, at chemical potentials midway between those of the film's equilibria with its two neighbouring solids. In rev-vdW-DF2's tests of this slab with Cl, CO and an adatom, a finer k-mesh than the energies' moved an energy of adsorption by up to 0.004 eV (0.2%), a wider cell (where the site was the same) by 0.009 eV (0.5%), and more held layers by 0.07 eV (4.1%), where the percentages are of those energies' mean size.", "method": "Plane-wave PAW DFT in our DFT code. rev-vdW-DF2 made the structures and vibrations, from starts that learned potentials proposed, and r²SCAN+rVV10, optB88-vdW and RPBE are single points on those structures. optB88-vdW is close kin to rev-vdW-DF2, so their agreement shows little, and RPBE has no dispersion, so it binds large fragments too weakly. A star marks what is adsorbed. Each fragment is alone in its cell on a clean face, where a film that grows is crowded and rough. Energies are electronic, with no zero-point energy unless they say so. The slab is Hf24Si24, with its lowest 20 atoms held, in a cell of 1.07 nm² by 22.5 Å, with a dipole correction. Its k-mesh is 2×2 shifted for structures and 3×3 for energies, which are extrapolated from a Gaussian smearing of 0.2 eV. Each energy had a search for lower electronic states. rev-vdW-DF2's also tested for a magnet, and the other methods have spin only where it found one. Wavenumbers are with the slab held still, so by the reduced mass the stretch of a bond to one of its atoms is too low, by up to about half where that atom is much the lighter. Reactants and products are each at their lowest found, and apart, from runs that aren't among those timed here. For a metal complex that any cycle doses, a whole silane, H2, O2, O3 and N2O, that is only among the forms in which it lands from the gas. Free molecules and solids were relaxed in rev-vdW-DF2 too, in cells and meshes of their own, and each method has one cutoff for them and the slab. Atoms count as bonded within 1.22 times the sum of their covalent radii plus 0.1 Å, and hollows of different stacking aren't told apart.", "search": "The learned potential PET-MAD began 36 scans and 80 guesses with the bonds half made, and refined the lowest, which it also tried at 24 other places. Another learned potential climbed from 32 copies of the lowest tops. DFT tried 2 of the lowest paths, and a lower one may exist. Moves between sites and conformers are taken to be faster than the step. One calculator jumped between all these structures, which is the likely cause of any warning on its trajectory's energy.", "known_errors": ["Against 15 barriers of small molecules on Ru, Rh, Ir and NiAl, derived from measurements (three are those of functionals that match molecular beams, one of them RPBE), the mean absolute error was 0.41 eV (46% of the mean size) in rev-vdW-DF2, 0.50 (55%) in r²SCAN+rVV10, 0.35 (39%) in optB88-vdW and 0.16 (18%) in RPBE. On average rev-vdW-DF2 put the 7 from the gas 0.56 eV (77%) too low, the 5 splittings on the surface 0.29 eV (31%) too low and the 3 recombinations 0.28 eV (22%) too high. In rev-vdW-DF2, 29 differences between them of over 0.2 eV (0.87 on average) were 58% off, and 86% had the right sign. So rev-vdW-DF2 missed our pass mark (0.2 eV and 25%, with differences under 50% off and 85% right in sign). RPBE met it. Trends between faces are barely tested. No measured case had a halogen, a precursor or a large ligand, or was on Mo or a silicide.", "A random 162 steps were searched again on PET-MAD alone, about three times as hard and from another seed. In rev-vdW-DF2 its top was over 0.1 eV lower (about 14% of a typical barrier) in 24, and that much higher in 11. Only 10 of the lower ones were converged saddles that lead to the products, and those were at most 0.5 eV lower.", "As a test of the program alone, VASP made r²SCAN+rVV10 single points on the same structures for 1099 steps of smaller fragments without spin. Its barriers differed from our DFT code's by a mean 0.004 eV (0.6% of their mean size), and by at most 0.03."], "outcome": "On the lowest proposed path DFT couldn't converge this step's saddle, so the barrier is only an estimate, which may be too high or too low. The top is no stationary point: DFT relaxed it with its reacting coordinates held where PET-MAD's path was highest, and with springs on any other bond within the adsorbate that was about to part. Its distances from the slab were held too, as a first relaxation slid away from that point or was otherwise unsound. ", "in_rev-vdW-DF2": {"apart": {"SiHI3*": "I to 1 Hf (×2); Si to 1 Si; I to 2 Hf", "H*": "H to 2 Hf", "SiI3*": "I to 1 Hf (×3); Si to 1 Si"}, "at_the_top": {"bonds_to_the_slab_Å": {"I1–Hf(s)": [2.98, 3.24], "Si2–Hf(s)": [2.64], "H3–Si(s)": [1.71], "H3–Hf(s)": [2.04], "I5–Hf(s)": [3.13]}, "own_bonds_Å": {"I1–Si2": 2.83, "Si2–I4": 2.53, "Si2–I5": 2.68}, "bader_charge_e": -1.25, "bader_charges_e": {"I1": -0.41, "Si2": 0.57, "H3": -0.54, "I4": -0.43, "I5": -0.44}, "work_function_eV": {"clean": 4.4, "with_it": 4.81}, "d_band_centre_of_the_bonded_atoms_when_clean_eV": 1.42, "largest_move_of_a_slab_atom_Å": 0.25, "wavenumbers_cm-1": "163i 22 30 38 57 72 77 81 90 96 176 239 327 819 1185", "structure_Å": "I1 0.00 0.00 2.00; Si2 -0.05 2.82 1.80; H3 0.55 5.08 1.03; I4 -1.15 3.32 4.02; I5 2.57 2.85 2.34; Hf(s) -1.50 -0.67 -0.79; Hf(s) 1.74 -0.47 -0.37; Hf(s) -0.59 4.17 -0.40; Si(s) 1.82 5.29 -0.10; Hf(s) 2.45 2.76 -0.78"}}, "notes": ["Past the top further bonds part, to give SiI2* + H* + I*, so the path doesn't end at the equation's products, and any backward rate follows only from detailed balance."], "doubts": ["Some of these results are doubtful; see the notes after them."], "notes_on_the_results": {"doubts": ["On PET-MAD the molecule broke as it landed in 79 of 112 tries, so it probably also has a faster way to split than this one."]}, "run_times": ["a search for a fragment's poses with the learned potential PET-MAD (53 atoms): 722 s on 16 vCPUs (Intel Xeon).", "a search for a step's saddles with the learned potential PET-MAD (53 atoms): 1,907 s on 16 vCPUs (AMD EPYC).", "rev-vdW-DF2 search for a saddle and its ends in our DFT code, with the learned potential PET-MAD choosing the steps, 2 runs (53 atoms): 307 to 1,373 s each on 16 vCPUs (AMD EPYC).", "rev-vdW-DF2 relaxation of a slab in our DFT code (48 atoms): 69 s on 16 vCPUs (Intel Xeon).", "rev-vdW-DF2 single point on a slab in our DFT code, with a search for lower electronic states, 3 runs (48 to 53 atoms): 25 to 304 s each on 16 vCPUs (Intel Xeon).", "r²SCAN+rVV10 single point on a slab in our DFT code, with a search for lower electronic states, 2 runs (48 to 53 atoms): 90 to 320 s each on 16 vCPUs (AMD EPYC, Intel Xeon).", "optB88-vdW single point on a slab in our DFT code, with a search for lower electronic states, 2 runs (48 to 53 atoms): 50 to 91 s each on 16 vCPUs (AMD EPYC, Intel Xeon).", "RPBE single point on a slab in our DFT code, with a search for lower electronic states, 2 runs (48 to 53 atoms): 24 to 73 s each on 16 vCPUs (AMD EPYC, Intel Xeon).", "searches for saddles and their ends with a learned potential, and not DFT (53 atoms): 30 s on one shared H100.", "rev-vdW-DF2 relaxation of a held top in our DFT code, with the learned potential PET-MAD choosing the steps (53 atoms): 46 s on 16 vCPUs (AMD EPYC).", "rev-vdW-DF2 force constants of an adsorbate by finite differences in our DFT code (53 atoms): 382 s on 16 vCPUs (AMD EPYC)."]}